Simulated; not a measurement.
{"formula": "Sr3Ag2Fe2O5S2", "space_group": "I4/mmm", "property": "band gap and magnetic moments under pressure", "method": {"name": "r²SCAN, from cells of slightly less and more volume with the shape and atoms relaxed, at 0 K", "program": "dft", "known_error": "In our tests of r²SCAN on nine mostly stiff crystals without moments, the gap's dE/d ln V was on average 1.0 eV from the measured one and its dE/dP 7 meV per GPa, though a soft crystal's error per GPa can be many times that, and those tests say nothing of a magnet's slopes."}, "notes": ["The remaining notes are on the crystal's structure and ground state.", "r²SCAN can choose the wrong magnetic order, or give one to a crystal that really has none."], "caution": "Some of these results are doubtful; see the notes after them.", "structure": {"cell": {"a": 3.954, "c": 27.646}, "sites": [["Ag", "4d", 0, 0.5, 0.25], ["Sr", "2a", 0, 0, 0], ["Sr", "4e", 0, 0, 0.1339], ["Fe", "4e", 0, 0, 0.4325], ["O", "2b", 0, 0, 0.5], ["O", "8g", 0, 0.5, 0.0766], ["S", "4e", 0, 0, 0.3157]], "relaxed_in": "r²SCAN", "starting_structure": "a calculated one from the Alexandria database"}, "values": {"gap_slope_with_pressure_meV_per_GPa": null, "gap_slope_with_log_volume_eV": null, "least_direct_gap_slope_with_log_volume_eV": null, "log_moment_slope_with_log_volume": 0.1, "hydrostatic_bulk_modulus_GPa": 93.0}, "ground_state": {"method": "r²SCAN", "program": "dft", "energy_above_hull_meV_per_atom": 27, "band_gap_eV": 1.8, "magnetic_order": "antiferromagnetic"}, "notes_on_the_results": {"notes": ["With 2% less and more volume (steps of 0.02 in ln V), and the shape and atoms relaxed, in the same magnetic order, the pressure changes by +1.94 and −1.78 GPa, which is a bulk modulus of 93.0 GPa. Each 1% of volume changes a by 0.21% and c by 0.58%.", "The r²SCAN gap changes by −21 meV when squeezed and by −79 meV when stretched. Those make no single slope. The squeezed side alone gives a dE/d ln V of 1.03 eV and the stretched side −3.97, and neither counts as a result.", "The least direct gap changes by −21 meV when squeezed and by −95 meV when stretched. Those make no single slope. The squeezed side alone gives a dE/d ln V of 1.06 eV and the stretched side −4.77, and neither counts as a result.", "The integral of the spin density's size, which is 0.60 μB per atom, changes by −0.20% when squeezed and by +0.19% when stretched, so d ln m/d ln V is 0.10.", "The remaining notes are on the crystal's structure and ground state.", "Without a U, the gap in r²SCAN of a compound with moments on an open d shell can be several times too narrow."]}, "run_times": {"this_property": ["r²SCAN relaxation in a fixed cell, 6 runs (28 atoms, 100 k-points, spin-polarised): from 38 s (2 steps) to 68 s (4 steps) on 16 vCPUs (AMD EPYC), summing to 5.7 min.", "r²SCAN single point with band energies, 3 runs (28 atoms, 100 k-points, spin-polarised): from 34 s (bands at 30 k-points) to 63 s (bands at 29 k-points) on 16 vCPUs, summing to 2.2 min.", "Together these used 2.1 vCPU-hours."]}}